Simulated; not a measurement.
{"formula": "BaPdSnSi2", "space_group": "I4mm", "property": "orbital make-up of the electronic states", "method": {"name": "r²SCAN, with Löwdin's projections of the states", "program": "our DFT code", "known_error": "In our tests on 61 crystals, our DFT code and VASP agreed within 0.05 eV on a centre and 1 point on a share nine times in ten, but another choice of orbitals often changes a share by 10 to 60% of itself, and typically moves a centre by 0.1 eV, or by 0.3 for an early metal's d and 0.7 for a metal's p."}, "notes": ["Our DFT code projects the states on free atoms' orbitals, made orthogonal by Löwdin's method, and our own script averages over energy, so counts and shares are approximate.", "A shell's centre is the mean energy of the middle 80% of its filled states, over all its element's atoms, and its marks are the means around their 10% and 90% points. Its count includes its share of the bonds, so a formally empty shell has one too.", "Energies are from the Fermi level, and states are counted down to −12 eV, or −17 for Ba 5p, Sn 5s, Sn 5p and Si 3p. A shell may have gaps between its marks, so its centre is a mean and needn't be a level. Weight in a distant band can pull a mark far out, and the centre too.", "Densities of states are of both spins, and are converged to about 5%, except beside narrow peaks and in dips. Those at the Fermi level are averaged over about 0.1 eV, so beside a steep edge they take in its tail.", "The rest of the states lies in shells that aren't named, such as most elements' outer s, or in no orbital, as between the atoms. Most metals' empty p shells aren't projected on, so their neighbours' counts and shares take in part of that weight.", "The empty d shell of Ba is projected on for the shares, and not for the counts.", "The d shell of Ba is wide enough to take in part of the neighbours' states, so its weight at the Fermi level can be too high.", "These states are calculated without spin–orbit coupling, which would split Ba 5p and Sn 5p."], "structure": {"cell": {"a": 4.613, "c": 10.588}, "sites": [["Ba", "2a", 0, 0, 0], ["Pd", "2a", 0, 0, 0.3427], ["Sn", "2a", 0, 0, 0.6084], ["Si", "4b", 0, 0.5, 0.2558]], "relaxed_in": "r²SCAN", "starting_structure": "a calculated one from the Open Quantum Materials Database"}, "values": {"filled_shells": {"Ba 5p": {"electrons_per_atom": 5.9, "centre_eV": -13.47, "lower_mark_eV": -13.7, "upper_mark_eV": -12.1}, "Pd 4d": {"electrons_per_atom": 9.3, "centre_eV": -3.72, "lower_mark_eV": -5.1, "upper_mark_eV": -2.1}, "Sn 5s": {"electrons_per_atom": 1.5, "centre_eV": -7.37, "lower_mark_eV": -10.5, "upper_mark_eV": -3.1}, "Sn 5p": {"electrons_per_atom": 2.9, "centre_eV": -3.18, "lower_mark_eV": -8.8, "upper_mark_eV": -0.7}, "Si 3p": {"electrons_per_atom": 2.9, "centre_eV": -3.04, "lower_mark_eV": -7.4, "upper_mark_eV": -0.7}}, "states_at_the_fermi_level_per_eV_per_atom": 0.34, "mean_states_per_eV_per_atom_in_ranges_from_the_fermi_level": {"−1.5 to 0 eV": 0.45, "−0.3 to 0 eV": 0.37, "0 to 0.3 eV": 0.33, "0 to 1.5 eV": 0.25}, "shares_at_the_fermi_level_percent": {"Si 3p": 43, "Sn 5p": 17, "Ba 5d": 12, "Pd 4d": 12, "Sn 5s": 2, "the rest": 14}, "states_at_the_fermi_level_per_eV_per_atom_of_its_element": {"Ba 5d": 0.21, "Pd 4d": 0.2, "Sn 5s": 0.031, "Sn 5p": 0.29, "Si 3p": 0.37}}, "ground_state": {"method": "r²SCAN", "program": "our DFT code", "energy_above_hull_meV_per_atom": 94, "magnetic_order": "none"}, "notes_on_the_results": {"notes": ["Within 1.5 eV of the Fermi level the density of states, per eV and atom and averaged over about 0.1 eV, is highest (0.59) at −0.95 eV. Within 1.5 eV of the Fermi level it is lowest (0.15) at +1.10 eV."]}, "run_times": {"this_property": ["Our DFT code, r²SCAN single point with density of states, 2 runs (5 atoms, 9×9×9 k-mesh, 16×16×16 k-mesh for the density of states): 54 to 55 s each on 4 vCPUs (AMD EPYC).", "Of these, the runs added for the analysis of the shells (methods run: r²SCAN) used 3.6 vCPU-minutes.", "Of these, the runs added for the analysis of the Fermi level (methods run: r²SCAN) used 3.7 vCPU-minutes.", "A calculation may also rest on runs that weren't added for it."]}}